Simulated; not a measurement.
{"formula": "HfP2S8", "space_group": "P-4n2", "property": "refractive index and optical absorption", "method": {"name": "r²SCAN+rVV10 by independent particles, moved to HSE06's gap, without excitons, local fields, phonons or spin–orbit coupling", "program": "dft", "known_error": "In our tests on 54 crystals with direct gaps over 1.2 eV, it missed the refractive index measured below the gap by 3% on average, while Abbe numbers were about a quarter too high, and absorption near the edge was often only half the measured."}, "notes": ["The onsets share the error of HSE06's gap. In our tests on 150 semiconductors to which it gave 1 to 4 eV, HSE06 missed the measured gap by 0.3 eV on average, and was up to about 1 eV too narrow in ionic ones.", "The remaining notes are on the crystal's structure and ground state.", "The gap in r²SCAN+rVV10 is typically 20 to 30% too narrow, by our tests."], "values": {"refractive_index_at_long_wavelengths": 2.31, "electronic_permittivity": 5.33, "refractive_index_at_589_nm": 2.44, "refractive_index_at_589_nm_by_polarisation": {"across c": 2.48, "along c": 2.33}, "birefringence_at_long_wavelengths": 0.119, "birefringence_at_589_nm": 0.15, "abbe_number": null, "onset_of_direct_absorption_at_1_per_μm_eV": 2.94, "onset_above_band_gap_eV": 0.45, "onset_of_direct_absorption_at_10_per_μm_eV": 3.63, "direct_absorption_at_589_nm_per_μm": 0, "efficiency_of_an_ideal_solar_cell_0.5_μm_thick_by_direct_absorption_percent": 4.3}, "structure": {"cell": {"a": 12.376, "c": 7.199}, "sites": [["Hf", "4f", 0.095, 0.405, 0.25], ["P", "8i", 0.0745, 0.1688, 0.0764], ["S", "8i", 0.0057, 0.7822, 0.3002], ["S", "8i", 0.0198, 0.8564, 0.8363], ["S", "8i", 0.0577, 0.5606, 0.4887], ["S", "8i", 0.1848, 0.2774, -0.0021]], "relaxed_in": "r²SCAN+rVV10", "starting_structure": "a guess, made by putting other elements into another crystal's structure, and relaxing or resizing it with learned potentials"}, "ground_state": {"method": "r²SCAN+rVV10", "program": "dft", "energy_above_hull_meV_per_atom": 3, "magnetic_order": "none"}, "notes_on_the_results": {"notes": ["Every transition is moved up by 0.65 eV, which makes the least direct gap 2.49 eV, as in HSE06. That is also its band gap.", "The transition across r²SCAN+rVV10's least direct gap, at Γ, is forbidden or nearly so: its Kane energy 2|p|²/m is under 0.01 eV. The first transition at that point whose mean Kane energy is 1 eV or more lies 1.12 eV higher.", "Direct absorption that is under 1 per μm, but can still matter in a thick piece, begins at the least direct gap of 2.49 eV.", "Some polarisation reaches 1 per μm at 2.91 eV, and at 3.03 eV all of them do, a spread of 0.11 eV. By axis, it is first reached at 3.03 eV across c and 2.91 eV along c.", "Up to 9 eV, the mean ε₂, smoothed by 0.1 eV, has peaks of 6.8 at 5.8 eV and 6.7 at 7.3 eV.", "The mean index rises by 0.1125 from 656 to 486 nm, for an Abbe number of 12.8, which doesn't count, since the crystal absorbs at or near those wavelengths.", "Sunlight (AM1.5G) offers 6.3 mA/cm² above the band gap of 2.49 eV, of which a film 500 nm thick on a mirror, with no reflection at its front, absorbs 2.2. With only the radiative loss of a perfect absorber with that gap, a film's efficiency would be 4.3%."]}, "run_times": {"this_property": ["HSE06 single point with band energies (44 atoms, 4 k-points, bands at 5 k-points): 61 s on 32 vCPUs (AMD EPYC).", "r²SCAN+rVV10 single point with independent-particle optics (44 atoms, 16 k-points, 387 bands, k·p interpolation between the k-points): 82 s on 16 vCPUs (AMD EPYC).", "r²SCAN+rVV10 single point with independent-particle optics (44 atoms, 16 k-points, 1 k-point for the optics, 96 empty bands): 50 s on 16 vCPUs (AMD EPYC).", "Together these used 68 vCPU-minutes."]}}